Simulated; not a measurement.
{"formula": "C10H5ClF2N2OS", "space_group": "P-1", "property": "band gap", "method": {"name": "HSE06, without phonons or spin–orbit coupling, but for the values that name the coupling", "program": "dft", "known_error": ""}, "notes": ["Coordinates of k are in the reciprocal axes of the conventional cell."], "structure": {"cell": {"a": 6.862, "b": 6.93, "c": 11.973, "alpha": 101.16, "beta": 98.58, "gamma": 111.6}, "sites": [["C", "2i", 0.0265, 0.2063, 0.3471], ["C", "2i", 0.0986, 0.2384, 0.9777], ["C", "2i", 0.1006, 0.3714, 0.0807], ["C", "2i", 0.1477, 0.8487, 0.6056], ["C", "2i", 0.1942, 0.3496, 0.5346], ["C", "2i", 0.2719, 0.1878, 0.9629], ["C", "2i", 0.2829, 0.4542, 0.1724], ["C", "2i", 0.3381, 0.4925, 0.7422], ["C", "2i", 0.4504, 0.2738, 0.0563], ["C", "2i", 0.4622, 0.407, 0.163], ["H", "2i", 0.0359, 0.5902, 0.9098], ["H", "2i", 0.0222, 0.1689, 0.2548], ["H", "2i", 0.2702, 0.0842, 0.8824], ["H", "2i", 0.2861, 0.5603, 0.2527], ["H", "2i", 0.5155, 0.5319, 0.6133], ["O", "2i", 0.1562, 0.4346, 0.7603], ["N", "2i", 0.2209, 0.3198, 0.4272], ["N", "2i", 0.3656, 0.4579, 0.6302], ["S", "2i", 0.0716, 0.7578, 0.4536], ["Cl", "2i", 0.4143, 0.9841, 0.6786], ["F", "2i", 0.0786, 0.8483, 0.1109], ["F", "2i", 0.3839, 0.7791, 0.9572]], "relaxed_in": "r²SCAN+rVV10", "starting_structure": "a measured one from the Crystallography Open Database"}, "values": {"band_gap_eV": 3.65, "gap_type": "direct", "valence_top_at": "zone-boundary point k = (0.5, 0, 0)", "conduction_bottom_at": "zone-boundary point k = (0.5, 0, 0)", "least_direct_gap_eV": 3.65, "band_gap_with_spin_orbit_eV": 3.65}, "ground_state": {"method": "r²SCAN+rVV10", "program": "dft", "energy_above_hull_meV_per_atom": 291, "band_gap_eV": 2.89, "magnetic_order": "none"}, "notes_on_the_results": {"notes": ["The valence bands are as high at the zone-boundary point k = (0.5, 0, −0.5), to within 0.01 eV.", "Spin–orbit coupling doesn't change the gap in r²SCAN on this structure, and so is taken not to change HSE06's.", "The remaining notes are on the crystal's structure and ground state.", "Its volume ends 8% smaller than in the measured structure from which it began. The calculation leaves out thermal and zero-point expansion."]}, "run_times": {"this_property": ["HSE06 single point with band energies (44 atoms, 24 k-points, bands at 4 k-points): 31 s on 32 vCPUs (AMD EPYC).", "r²SCAN single point, 2 runs (44 atoms): 7 s (24 k-points) and 20 s (90 k-points) on 16 vCPUs (AMD EPYC).", "r²SCAN single point with band energies, 2 runs (44 atoms, 24 k-points): 12 s (bands at 14 k-points) and 18 s (bands at 70 k-points) on 16 vCPUs (AMD EPYC).", "r²SCAN+SOC single point with band energies (44 atoms, 24 k-points, with a search for the band edges over many further k-points): 26 s on 16 vCPUs (AMD EPYC).", "Together these used 39 vCPU-minutes.", "Of these, the runs added for a study of the band edges with spin–orbit coupling (methods run: r²SCAN, r²SCAN+SOC) used 22 vCPU-minutes.", "A calculation may also rest on runs that weren't added for it."]}}